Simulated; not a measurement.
{"formula": "CrSe2", "space_group": "P6_3/mmc", "property": "Bader charges", "method": {"name": "r²SCAN+rVV10, with Bader's analysis of the density", "program": "our DFT code", "known_error": "In our tests on over 100 crystals, our DFT code's and VASP's mean charges of an element differed by 0.01 e in the median, and by about 0.3 e at most, in perchlorates, where our DFT code's match a calculation with all the electrons."}, "notes": ["A Bader charge is not an oxidation state: in a salt it's usually smaller, and in an alloy it also counts how the atoms share the space.", "Our own script averages the atoms' charges, and gives any maximum of the density on a bond between two like atoms of a non-metal or metalloid to those atoms.", "The remaining notes are on the crystal's structure and ground state.", "Without a U, the gap in r²SCAN+rVV10 of a compound with moments on an open d shell can be several times too narrow.", "r²SCAN+rVV10 can choose the wrong magnetic order, or give one to a crystal that really has none."], "caution": "The crystal's structure or ground state is in some doubt; see the notes after the results.", "structure": {"cell": {"a": 3.304, "c": 12.893}, "sites": [["Cr", "2b", 0, 0, 0.25], ["Se", "4f", "1/3", "2/3", 0.1284]], "relaxed_in": "r²SCAN+rVV10", "starting_structure": "a calculated one from the Alexandria database"}, "values": {"mean_charges_e": {"Cr": 1.13, "Se": -0.57}, "mean_basin_volumes_Å3": {"Cr": 10.1, "Se": 25.4}}, "ground_state": {"method": "r²SCAN+rVV10", "program": "our DFT code", "energy_above_hull_meV_per_atom": 153, "magnetic_order": "antiferromagnetic"}, "notes_on_the_results": {"notes": ["The remaining notes are on the crystal's structure and ground state.", "Another structure of this formula, one from the Materials Project in space group P-3m1, lies 110 meV per atom below the crystal.", "A non-collinear magnetic order, of which none was calculated, is likely to be lower.", "In its magnetic order, a distortion strains the crystal by up to 0.8% and shifts atoms by up to 0.01 Å, which is averaged out in the structure that is given."]}, "run_times": {"this_property": ["Our DFT code, r²SCAN+rVV10 single point with Bader charges (24 atoms, 320 k-points, spin-polarised): 84 s on 16 vCPUs (AMD EPYC)."]}}